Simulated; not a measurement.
{"property": "formation energy and charge levels of a defect in a 2D semiconductor or insulator", "host": "monolayer MoTe₂ (2H)", "formula": "MoTe2", "defect": "vanadium (V) on a site of Mo", "symbol": "V_Mo", "series": ["Atoms on a site of Mo, in monolayer MoTe₂, with what is put in changing", "Monolayers with V on the site of a cation, with the host changing"], "method": "Plane-wave PAW DFT in our DFT code, on a free-standing monolayer that repeats only in its plane, with no symmetry and no vibrations. r²SCAN+rVV10 made 78 rough relaxations in a cell of 36 sites at one k-point, from different sites, remade bonds, random moves and net spins, and from the lowest neutral shapes among 120 relaxations in the learned potential PET-MAD and in another. r²SCAN+rVV10 relaxed the lowest few at each charge in the main cell of 108 sites at Γ, and HSE06, which has no dispersion here, relaxed the lowest few of those, and each charge's shape at the next. r²SCAN+rVV10 also tried HSE06's lowest. rev-vdW-DF2 relaxed only r²SCAN+rVV10's lowest, or failing that HSE06's. Each of these three functionals has its own lattice, which is held. Forces were brought under 0.025 eV/Å. The charges from −2 to +2 were tried. The screened hybrid is a single point on HSE06's structure. It is r²SCAN with a share of exact exchange that follows the sheet's calculated screening, from 5% at short range to 100% at long range. Spin–orbit coupling is only in the values that name it, which are single points with any moment along the normal. Each listed charge's lowest state in the main cell was tested by our DFT code's search for lower electronic states. A charged cell is corrected to a lone defect by our own form of the dielectric-slab correction (after Komsa and others, Phys. Rev. X 4, 031044), with r²SCAN+rVV10's static polarisabilities and the far atoms' potentials.", "lab_check_and_known_error": "This kind missed its lab check for levels, sites and ionisation energies, and passed it for the type of doping. The levels were measured by tunnelling in Mo and W dichalcogenides on substrates, while these sheets are free, and are themselves uncertain by 0.1 to 0.35 eV. With spin–orbit shifts added, HSE06's one-electron levels missed 21 measured depths by 0.30 eV on average (14% of the gap, against a mark of 10%), mostly by being shallower, and ordered 87% of clearly different pairs rightly. Its charge transition levels missed 12 by 0.29 eV (15%), the screened hybrid's by 0.27 (14%), and both ordered only 55% rightly. HSE06 had the measured type of doping in 24 of 26 cases, and the site, shape or spin in 10 of 14, some of them measured on thicker crystals, and two hosts' ionisation energies missed by 3% on average. Before doubtful measurements were set aside those were 25 of 29, 10 of 15 and, for three hosts, 6%. No formation energy was checked against a measurement. In r²SCAN+rVV10, and mostly in Mo and W dichalcogenides, a cell about twice as large moved formation energies and levels by 0.02 eV on average (under 1% of the mean energy or gap), though a shallow carrier's can move by 0.2. In that functional VASP repeated 49 formation energies to 0.02 eV on average (0.7% of their mean size), and 99 levels to under 0.01 eV (0.3% of the gap). In 59 cases from across this kind, a search with three times the starts found an HSE06 state that was over 0.1 eV lower (4% of a typical gap) at 10 of 195 charges, by up to 0.85 eV, though at none in a Mo or W dichalcogenide.", "definitions": "A defect counts as named while its guests stay near their sites and no other atom leaves its own by most of a bond. Other defects of the same atoms, such as swaps, weren't searched in full. Charge transition levels are thermodynamic, between the lowest shapes and spins found at each charge, and include the weakly screened energy of charging a sheet in vacuum. Of the band gaps, only the screened hybrid's and G₀W₀'s have that energy too, so a level just beyond another method's edge (a negative depth) can be inside a free sheet's gap. The screened hybrid's depths can be a few tenths of an eV too large, as its gap is mostly wider than G₀W₀'s and lacks spin–orbit coupling. A substrate or a dielectric would narrow the gap, and make donors and acceptors shallower. A carrier spreads over the cell if its mean weight on the outer half of the atoms is over 60% of that on all. A charge that is only such a carrier isn't counted, and a method that doesn't hold a charge has no value for its levels. A defect that is positive at mid-gap acts as a donor, and one that is negative as an acceptor, while a neutral one may still be a deep trap. There two charges are given where a level lies within 0.1 eV, and a neutral defect's spread carrier counts as given up. The screening length is 2π times the in-plane polarisability. One-electron levels are Kohn–Sham eigenvalues above that method's valence band, aligned by the far atoms with no charge correction. They're among the ten bands on either side of the last filled one, less those that spread over the cell. Without spin or spin–orbit coupling each holds two electrons. HSE06's solid reservoirs have r²SCAN+rVV10's cells, which are scaled to its own minimum unless they hold layers, chains or molecules. In a limit that is rich in one of the host's elements, the monolayer sets the other's, and no further compound is considered. A method in which the monolayer is unstable against its elements has no such limits. Heights count from the bent sheet, and nearest atoms are in Å from the defect's middle, with z along the normal. Moments are Hirshfeld's. A small v is a vacancy.", "notes": ["HSE06 suits metals poorly, so its formation energies that rest on metallic vanadium are less sure, though the levels don't rest on that. In HSE06, r²SCAN+rVV10 and rev-vdW-DF2 that metal has a cohesion of about 3.5, 4.9 and 5.6 eV an atom.", "V_Mo(-1) has opposed moments in HSE06, which favours them, so it may be a broken-symmetry stand-in for the true spin state. Its largest moment is 1.4 μB there, and 0.0 in r²SCAN+rVV10.", "At the charge +2, HSE06 didn't hold a further hole at the defect.", "In r²SCAN+rVV10 the level to the charge -2 lies well inside the conduction band, and isn't listed.", "In the screened hybrid the charge +1 is stable over less than 0.15 eV, which is within the method's error."], "host_values": {"lattice_constants_Å": {"HSE06": [3.512], "r²SCAN+rVV10": [3.54], "rev-vdW-DF2": [3.538]}, "bonds_in_HSE06_Å": {"Mo–Te": [2.7]}, "band_gap_eV": {"HSE06": 1.57, "screened hybrid": 1.9, "r²SCAN+rVV10": 1.17, "rev-vdW-DF2": 1.11, "r²SCAN+rVV10 with spin–orbit coupling": 1.04, "G₀W₀ from r²SCAN, on HSE06's structure": 1.67}, "valence_band_from_the_vacuum_eV": {"HSE06": -5.22, "screened hybrid": -5.4, "r²SCAN+rVV10": -5.08, "rev-vdW-DF2": -5.08, "r²SCAN+rVV10 with spin–orbit coupling": -4.95}, "static_screening_length_in_r²SCAN+rVV10_Å": 67.6, "carriers_trapped_by_the_perfect_sheet": {"about": "In the same cells and methods, the sheet with no defect was searched for a pair of holes or of electrons that traps itself, from joined atoms and broken bonds, and in HSE06 for a single carrier, from a few distortions. A positive depth means that they are lower trapped than in the band, and a negative one that the state is metastable. No barrier to trapping was calculated, and none of this was checked against a measurement.", "states": [{"carriers": "an electron", "structure_in_HSE06": "No bond is made or broken. The largest moment is 0.78 μB, on Mo.", "transition": "(0/-1)", "below_the_conduction_band_eV": {"HSE06": -0.06, "screened hybrid": 0.02}}, {"carriers": "two electrons", "structure_in_HSE06": "No bond is made or broken. The largest moment is 0.80 μB, on Mo.", "transition": "(0/-2)", "below_the_conduction_band_eV": {"HSE06": -0.33, "screened hybrid": -0.24}}]}, "formation_energy_eV_per_formula_unit": {"HSE06": -1.0, "r²SCAN+rVV10": -0.66, "rev-vdW-DF2": -0.53}}, "formation_energy_when_neutral_eV": {"from non-magnetic bcc V and bcc Mo": {"HSE06": 0.02, "r²SCAN+rVV10": 0.06, "rev-vdW-DF2": 0.12}, "on the two limits": "They are lower bounds, since a guest's own compounds with the host's elements may form first, which can raise them by several eV.", "Mo-rich, with V from non-magnetic bcc V": {"HSE06": 0.02, "r²SCAN+rVV10": 0.06, "rev-vdW-DF2": 0.12}, "Te-rich, with V from non-magnetic bcc V": {"HSE06": -0.98, "r²SCAN+rVV10": -0.6, "rev-vdW-DF2": -0.41}}, "charge_with_the_Fermi_level_at_mid_gap": {"HSE06": "-1", "screened hybrid": "-1", "r²SCAN+rVV10": "-1", "rev-vdW-DF2": "-1"}, "charges_stable_within_the_gap": {"HSE06": [0, -1], "screened hybrid": [1, 0, -1]}, "charge_transition_levels": [{"transition": "(+1/0)", "from_the_vacuum_eV": {"HSE06": -5.27, "screened hybrid": -5.25, "r²SCAN+rVV10": -5.26, "rev-vdW-DF2": -5.27}, "above_the_valence_band_eV": {"HSE06": -0.05, "screened hybrid": 0.15, "r²SCAN+rVV10": -0.18, "rev-vdW-DF2": -0.19}, "below_the_conduction_band_eV": {"HSE06": 1.62, "screened hybrid": 1.76, "r²SCAN+rVV10": 1.36, "rev-vdW-DF2": 1.3}}, {"transition": "(0/-1)", "from_the_vacuum_eV": {"HSE06": -4.62, "screened hybrid": -4.61, "r²SCAN+rVV10": -4.65, "rev-vdW-DF2": -4.7, "r²SCAN+rVV10 with spin–orbit coupling": -4.6}, "above_the_valence_band_eV": {"HSE06": 0.6, "screened hybrid": 0.79, "r²SCAN+rVV10": 0.43, "rev-vdW-DF2": 0.38, "r²SCAN+rVV10 with spin–orbit coupling": 0.35}, "below_the_conduction_band_eV": {"HSE06": 0.97, "screened hybrid": 1.11, "r²SCAN+rVV10": 0.75, "rev-vdW-DF2": 0.73, "r²SCAN+rVV10 with spin–orbit coupling": 0.69}}], "agreement_of_the_methods": "HSE06, r²SCAN+rVV10 and rev-vdW-DF2 all put the formation energy from the elements within 0.15 eV of zero. HSE06, screened hybrid, r²SCAN+rVV10 and rev-vdW-DF2 agree on its charge at mid-gap. From the vacuum, the 4 functionals' (+1/0) levels span 0.02 eV, or 1% of HSE06's gap. From the vacuum, the 4 functionals' (0/-1) levels span 0.09 eV, or 6% of HSE06's gap.", "states": [{"charge": 1, "method": "HSE06", "net_spin_μB": 2, "structure": "One V lies on a site of Mo, with 6 Te at 2.68 (×4) and 2.71 (×2) Å and 6 Mo at 3.54 (×2), 3.57 (×2) and 3.62 (×2) Å.", "largest_moments_μB": ["V 1.55", "Mo 0.35", "Mo 0.35", "Mo 0.28", "Mo 0.28", "Mo -0.27", "Mo -0.27"], "Bader_charges_e": ["V +1.07"], "one_electron_levels_in_the_gap_eV": {"HSE06": ["1.17: up, empty, 50% on Mo, 30% on V, 19% on Te", "1.30: up, empty, 51% on Mo, 26% on Te, 23% on V", "1.46 (×2): up, empty, 52% on Mo, 27% on Te, 20% on V", "0.54 (×2): down, empty, 64% on Mo, 28% on Te, 9% on V"]}, "charge_correction_eV": 0.63, "nearest_atoms": ["V 0.00 0.00 0.00", "Te 1.75 -1.02 1.76", "Te -0.01 2.03 1.76", "Te -0.01 2.03 -1.76", "Te 1.75 -1.02 -1.76", "Te -1.80 -1.04 -1.74", "Te -1.80 -1.04 1.74", "Mo 3.54 0.02 0.00", "Mo 1.78 3.06 0.00", "Mo 1.79 -3.09 0.00", "Mo -1.78 3.09 0.00", "Mo -3.62 -0.03 0.00", "Mo -1.83 -3.12 0.00"], "next_states_found": [{"higher_by_eV": {"HSE06": 0.06}, "net_spin_μB": 0, "structure": "One V lies on a site of Mo, with 6 Te at 2.68 (×2) and 2.70 (×4) Å and 6 Mo at 3.58 (×3), 3.59 (×2) and 3.62 Å. Its moments are opposed (a broken-symmetry state), so this isn't a true gap between multiplets."}, {"higher_by_eV": {"HSE06": 0.38}, "net_spin_μB": 4, "structure": "One V lies 0.16 Å sideways from a site of Mo, with 6 Te at 2.66 (×2) and 2.73 (×4) Å and 4 Mo at 3.49 (×2) and 3.60 (×2) Å."}]}, {"charge": 0, "method": "HSE06", "net_spin_μB": 1, "structure": "One V lies on a site of Mo, with 6 Te at 2.66 (×2) and 2.70 (×4) Å and 6 Mo at 3.49 (×2), 3.57 (×2) and 3.61 (×2) Å.", "largest_moments_μB": ["V 1.45", "Mo 0.32", "Mo 0.31", "Mo -0.26", "Mo -0.26", "Mo -0.16", "Mo -0.16"], "Bader_charges_e": ["V +1.07"], "one_electron_levels_in_the_gap_eV": {"HSE06": ["1.38: up, empty, 55% on Mo, 28% on V, 18% on Te", "1.46: up, empty, 65% on Mo, 24% on Te, 12% on V", "0.64: down, empty, 62% on Mo, 29% on Te, 9% on V"], "r²SCAN+rVV10 with spin–orbit coupling": ["0.15: empty"]}, "nearest_atoms": ["V 0.00 0.00 0.00", "Te 1.71 -0.99 1.78", "Te 1.71 -0.99 -1.78", "Te -1.78 -1.01 -1.75", "Te -1.78 -1.01 1.75", "Te -0.01 2.05 1.75", "Te -0.01 2.05 -1.75", "Mo 3.49 0.03 0.00", "Mo 1.72 -3.04 0.00", "Mo 1.78 3.09 0.00", "Mo -1.79 -3.09 0.00", "Mo -3.61 -0.02 0.00", "Mo -1.79 3.13 0.00"], "next_states_found": [{"higher_by_eV": {"HSE06": 0.43}, "net_spin_μB": 3, "structure": "One V lies 0.19 Å sideways from a site of Mo, with 6 Te at 2.64 (×2), 2.71 (×2) and 2.75 (×2) Å and 4 Mo at 3.39, 3.47, 3.50 and 3.65 Å."}]}, {"charge": -1, "method": "HSE06", "net_spin_μB": 0, "structure": "One V lies on a site of Mo, with 6 Te at 2.68 Å and 6 Mo at 3.55 Å.", "largest_moments_μB": ["V 1.39", "Mo -0.19", "Mo -0.19", "Mo -0.19", "Mo -0.19", "Mo -0.19", "Mo -0.19"], "Bader_charges_e": ["V +1.07"], "one_electron_levels_in_the_gap_eV": {"HSE06": ["1.51: up, empty, 68% on Mo, 16% on Te, 16% on V", "0.15 (×2): down, filled, 65% on Mo, 29% on Te, 6% on V"], "r²SCAN+rVV10 with spin–orbit coupling": ["0.10 (×2): filled"]}, "charge_correction_eV": 0.66, "nearest_atoms": ["V 0.00 0.00 0.00", "Te 0.00 2.02 -1.76", "Te -1.75 -1.01 -1.76", "Te 1.75 -1.01 -1.76", "Te 0.00 2.02 1.76", "Te 1.75 -1.01 1.76", "Te -1.75 -1.01 1.76", "Mo 3.55 0.00 0.00", "Mo -1.78 -3.07 0.00", "Mo 1.78 -3.07 0.00", "Mo -3.55 0.00 0.00", "Mo -1.78 3.08 0.00", "Mo 1.78 3.08 0.00"], "next_states_found": [{"higher_by_eV": {"HSE06": 0.45}, "net_spin_μB": 2, "structure": "One V lies 0.20 Å sideways from a site of Mo, with 6 Te at 2.63 (×2) and 2.73 (×4) Å and 4 Mo at 3.38 (×2) and 3.57 (×2) Å."}]}], "lowest_neutral_shapes_of_the_search": [{"method": "r²SCAN+rVV10, roughly, in the small cell", "above_the_lowest_eV": 0.0, "net_spin_μB": 1, "structure": "One V lies 0.07 Å sideways from a site of Mo, with 6 Te at 2.66 (×2) and 2.71 (×4) Å and 6 Mo at 3.49 (×2), 3.58 (×2), 3.63 and 3.67 Å."}, {"method": "r²SCAN+rVV10, roughly, in the small cell", "above_the_lowest_eV": 1.35, "net_spin_μB": 5, "structure": "One V lies 0.10 Å sideways from a site of Mo, with 6 Te at 2.71 (×4) and 2.75 (×2) Å and 3 Mo at 3.57, 3.59 and 3.65 Å."}, {"method": "r²SCAN+rVV10, roughly, in the small cell", "above_the_lowest_eV": 1.99, "net_spin_μB": 3, "structure": "One V lies in the sheet's middle plane, in a hollow, with 2 Mo at 2.57 and 2.59 Å and 6 Te at 2.66 (×4) and 2.89 (×2) Å. A site of Mo is empty, and around it Te–Te is 3.24, 3.57 (×3), 3.61 (×3) and 3.74 (×2) Å, against 3.54 and 3.59 Å in the perfect sheet."}], "run_times": ["r²SCAN+rVV10 single point in our DFT code (36 atoms): 14 s on 4 vCPUs (AMD EPYC).", "r²SCAN+rVV10 rough relaxations of the search, up to eight in turn, in our DFT code, 19 runs (36 atoms): 51 to 2,007 s each on 4 vCPUs (AMD EPYC, Intel Xeon).", "relaxations with a learned potential, and not DFT (36 atoms): 5 s on one shared H100.", "relaxations with the learned potential PET-MAD, and not DFT (36 atoms): 40 s on 16 vCPUs (AMD EPYC).", "r²SCAN+rVV10 single point in our DFT code, 5 runs (108 atoms): 43 to 252 s each on 16 vCPUs (AMD EPYC, AMD EPYC 9755).", "r²SCAN+rVV10 relaxation in our DFT code, 12 runs (108 atoms): 60 to 647 s each on 16 vCPUs (AMD EPYC, Intel Xeon).", "HSE06 single point in our DFT code (108 atoms): 14 s on one H100.", "HSE06 relaxation in our DFT code, 6 runs (108 atoms): 16 to 30 s each on one H200.", "HSE06 relaxation in our DFT code (108 atoms): 22 s on one H100.", "HSE06 relaxation in our DFT code (108 atoms): 1,879 s on 16 vCPUs (Intel Xeon).", "HSE06 search for a lower electronic state in our DFT code, 3 runs (108 atoms): 61 to 101 s each on one H200.", "r²SCAN+rVV10 search for a lower electronic state in our DFT code, 4 runs (108 atoms): 312 to 1,651 s each on 16 vCPUs (AMD EPYC, Intel Xeon).", "screened hybrid single point in our DFT code (108 atoms): 31 s on one H200.", "screened hybrid single point with a search for a lower electronic state in our DFT code, 3 runs (108 atoms): 137 to 152 s each on one H200.", "rev-vdW-DF2 single point in our DFT code (108 atoms): 26 s on 16 vCPUs (AMD EPYC).", "rev-vdW-DF2 relaxation with a search for a lower electronic state in our DFT code, 3 runs (108 atoms): 72 to 347 s each on 16 vCPUs (AMD EPYC, Intel Xeon).", "r²SCAN+rVV10 spin–orbit single point in our DFT code (108 atoms): 15 s on one H200.", "r²SCAN+rVV10 spin–orbit single point with a search for a lower electronic state in our DFT code (108 atoms): 66 s on one H100.", "r²SCAN+rVV10 spin–orbit single point with a search for a lower electronic state in our DFT code, 2 runs (108 atoms): 26 to 50 s each on one H200."]}